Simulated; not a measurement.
{"material": "amorphous SiO₂/largely crystalline HfO₂ with an oxide layer of 50% Al and 50% Mg", "family": "dipole layers between amorphous silica and largely crystalline hafnia", "design": {"dopant": "Al", "codopant": "Mg", "share": 50}, "added_cations_1e14_per_cm2": {"Al": 3.63, "Mg": 3.63}, "method": "Learned potentials made this structure. NEP89 quenched the two films, and PET-MAD relaxed them, and then, with every mass set to 25 u, melted the middle of the stack at 5000 K, held it at 3200 K for 4.5 ps, cooled it to 1400 K in 9 ps and then to 100 K, and relaxed it. r²SCAN at 500 eV (PAW, Γ point, dipole correction) then relaxed it for up to 12 steps, towards 0.12 eV/Å. Atoms tagged 0 stayed where the potentials put them, and those tagged 2 moved as one body. The undoped stacks' and crystalline oxides' values were calculated beforehand in the DFT code, with the same PAW files. A threshold shift is the vacuum step of a blank, which is the same stack with a layer of HfO₂, less this stack's.", "check_against_measurements": "This method missed its check: for six elements, differences between mean shifts were 0.32 V off, where 0.25 was allowed and predicting no change gives 0.44. That supports a large change's direction, and not its size. The other quantities are unchecked. Measured with Al alone, in other stacks: +40 mV for each 10¹⁴/cm² (Suarez-Segovia et al., IEEE Electron Device Letters), and +0.12 V for 0.56 nm of its oxide (Zheng et al., IEEE Transactions on Electron Devices, 2022).", "limits": "There is no silicon channel, gate metal or fixed charge, and the layer was put at the interface by hand. The potentials have no explicit long-range electrostatics. PET-MAD's energies favour large dipoles more than r²SCAN's do, so it probably exaggerates differences between layers. The slab's free faces can set its gap. The melt's height is fixed by an assumed volume for each oxide, which the added thickness mostly repeats.", "note": "This is one small glass. Its step scatters from glass to glass by 0.6 to 1.2 V, depending on the layer, so only the mean of many is a prediction. A state's shares are as the DFT code divides it among the atoms, and another division would give other shares.", "zero_of_the_shifts": "The blank only adds HfO₂ to HfO₂, which should shift nothing, yet its vacuum step lies 0.26 ± 0.05 V from that of the stack with no layer, for an unknown cause. So the zero of these shifts is unsure by about that much, and those from the blank were mostly more negative than the measured ones.", "threshold_shift_of_all_cells_V": {"mean": -0.264, "standard_error": 0.083, "cells": 128, "mean_from_the_stack_with_no_layer": 0.0}, "r2SCAN": {"vacuum_step_hafnia_less_silica_eV": -1.916, "slab_gap_eV": 3.314, "highest_filled_state_shares": {"O": 0.94, "Si": 0.04, "Hf": 0.0, "Mg": 0.02, "Al": 0.0}, "lowest_empty_state_shares": {"O": 0.4, "Si": 0.0, "Hf": 0.59, "Mg": 0.0, "Al": 0.0}, "threshold_shift_V": 0.331, "largest_force_left_eV_per_angstrom": 0.115, "dopants": {"Al": {"effective_coordination_number": 4.11, "oxygen_bond_angstrom": 1.779, "share_of_its_oxygens_on_Si": 0.44, "share_of_its_oxygens_on_Hf": 0.62}, "Mg": {"effective_coordination_number": 3.83, "oxygen_bond_angstrom": 2.032, "share_of_its_oxygens_on_Si": 0.53, "share_of_its_oxygens_on_Hf": 0.47}}, "Si_O_Si_bridges": 38, "oxygens_on_one_Si": 20, "O_O_bonds": 0}, "structure_from_the_learned_potentials": {"cell_angstrom": [10.5, 10.5, 28.0], "elements": "O O Si O O O O Si O O O Si O O O Si O Si Si O O O O O O O Si O Si Si O O O Si O O Si O Si O Si O O O O Si O O Si O Si O O O O Si O O Si O O Si Si O O Si Si O Si Si O O O Hf O Hf O Hf Hf Hf Hf Hf O O O O O Hf O O O O O O O Hf O Hf O Hf O Hf O O Hf O Hf O Hf O O O Hf O O O O Hf O O O O O Hf O Hf Hf O O O Hf O Hf O O O O Hf O Hf O O O O Mg O O Mg O O O O Al O O Mg O Mg Al Al O Al", "tags": "011101100111100111110100110110010101000001100110000011000111101100001101111222121222221211121211222122211122121111222122121211211211111122222121111111111111111111", "positions_angstrom": [[8.967, 6.445, 8.177], [7.636, 9.106, 12.52], [0.55, 3.215, 13.827], [5.037, 6.636, 9.818], [9.405, 0.626, 8.063], [8.845, 6.075, 12.775], [9.21, 4.895, 10.329], [9.169, 3.607, 6.308], [5.308, 5.463, 5.349], [7.741, 3.583, 12.151], [7.117, 8.312, 15.279], [5.445, 5.497, 15.917], [3.436, 6.048, 11.859], [7.286, 8.563, 7.941], [1.901, 3.538, 7.59], [1.374, 9.38, 14.444], [7.426, 0.373, 9.56], [2.067, 4.33, 8.974], [9.02, 0.001, 9.477], [2.633, 9.55, 9.624], [4.008, 9.13, 7.43], [3.666, 4.655, 9.051], [6.119, 5.39, 7.782], [0.86, 5.498, 8.85], [1.86, 8.088, 15.271], [5.71, 0.171, 14.224], [3.455, 10.267, 8.425], [10.284, 3.957, 12.545], [2.81, 0.788, 15.814], [6.698, 5.622, 6.23], [3.082, 10.198, 5.268], [9.85, 0.282, 10.799], [2.336, 0.606, 7.601], [6.682, 8.431, 11.383], [7.866, 4.524, 5.883], [0.285, 9.94, 15.575], [9.377, 0.523, 6.436], [7.292, 7.122, 5.874], [1.704, 3.716, 5.987], [3.676, 7.601, 5.134], [1.979, 0.696, 6.006], [2.451, 0.106, 14.374], [5.833, 7.229, 12.125], [3.804, 6.419, 7.314], [4.608, 0.813, 8.948], [6.155, 3.169, 12.003], [5.675, 9.61, 10.818], [8.884, 2.026, 5.984], [8.414, 7.812, 8.851], [9.402, 3.874, 7.893], [4.685, 5.792, 8.505], [0.396, 0.261, 5.859], [1.752, 3.785, 10.448], [5.533, 2.73, 13.434], [2.661, 4.949, 5.424], [9.754, 5.168, 8.798], [0.123, 4.007, 5.626], [0.569, 9.102, 13.021], [5.512, 1.681, 14.689], [5.514, 4.567, 11.48], [7.632, 7.677, 10.28], [7.172, 8.71, 6.307], [8.917, 4.68, 11.923], [5.913, 1.915, 10.982], [8.358, 9.813, 5.938], [4.127, 9.036, 5.813], [3.829, 6.07, 5.731], [2.122, 2.226, 5.43], [4.954, 6.087, 11.358], [5.864, 0.559, 10.053], [5.762, 9.239, 5.641], [9.584, 8.892, 9.193], [1.154, 6.125, 13.658], [7.384, 3.213, 17.259], [2.889, 10.093, 16.94], [3.827, 9.466, 21.331], [0.326, 5.585, 22.811], [2.074, 1.629, 22.434], [2.063, 0.496, 18.684], [7.323, 4.222, 21.341], [5.481, 5.856, 18.816], [2.076, 6.882, 22.439], [9.066, 5.632, 20.859], [7.328, 8.03, 22.866], [9.063, 0.381, 20.848], [0.325, 8.028, 22.862], [3.79, 9.792, 19.262], [0.325, 4.219, 21.336], [7.374, 9.764, 19.215], [5.628, 9.601, 17.324], [7.251, 1.707, 18.535], [5.578, 8.352, 21.05], [2.33, 4.155, 17.271], [2.074, 5.631, 20.856], [0.445, 9.816, 19.102], [10.459, 7.97, 16.472], [7.323, 2.777, 22.864], [7.325, 9.468, 21.331], [9.072, 3.106, 21.047], [8.997, 5.856, 18.696], [9.074, 8.352, 21.047], [0.324, 9.467, 21.333], [7.32, 0.335, 22.805], [0.36, 4.471, 19.134], [7.26, 8.367, 17.336], [0.379, 1.79, 18.873], [9.071, 1.631, 22.433], [5.573, 3.105, 21.05], [0.374, 3.193, 17.412], [5.576, 5.634, 20.858], [0.414, 3.883, 15.332], [1.164, 6.243, 16.736], [2.05, 5.314, 15.189], [0.039, 1.697, 13.964], [3.827, 0.332, 22.804], [2.077, 3.102, 21.045], [0.325, 2.775, 22.857], [9.17, 0.417, 18.662], [5.572, 0.382, 20.846], [3.826, 8.026, 22.862], [7.162, 4.473, 19.058], [2.075, 8.352, 21.047], [3.901, 4.463, 19.285], [5.577, 6.881, 22.444], [4.069, 1.785, 15.537], [1.687, 5.234, 11.855], [5.573, 1.628, 22.434], [7.199, 7.027, 18.947], [3.618, 6.936, 18.589], [0.317, 0.334, 22.804], [5.583, 0.44, 18.776], [8.739, 6.861, 16.925], [1.854, 5.922, 18.688], [0.169, 7.061, 18.789], [5.308, 4.283, 17.169], [0.642, 6.984, 11.37], [7.322, 5.585, 22.821], [9.074, 6.882, 22.443], [3.822, 2.774, 22.864], [3.825, 4.218, 21.338], [2.072, 0.379, 20.851], [1.703, 1.648, 16.679], [3.825, 5.584, 22.813], [5.578, 6.813, 16.916], [9.511, 10.494, 12.645], [9.01, 9.437, 17.281], [3.993, 1.789, 18.442], [8.033, 6.595, 14.714], [9.747, 7.543, 14.69], [2.064, 3.763, 13.499], [6.596, 2.195, 15.78], [6.841, 5.14, 15.271], [3.828, 3.422, 17.867], [8.484, 0.221, 14.311], [4.035, 5.508, 15.169], [1.074, 8.792, 10.428], [9.316, 1.729, 16.817], [3.967, 8.563, 17.537], [7.116, 9.654, 14.164], [10.393, 7.24, 13.032], [9.093, 4.252, 17.354], [9.706, 0.835, 15.331]]}, "structure_after_r2SCAN": {"cell_angstrom": [10.5, 10.5, 28.0], "elements": "O O Si O O O O Si O O O Si O O O Si O Si Si O O O O O O O Si O Si Si O O O Si O O Si O Si O Si O O O O Si O O Si O Si O O O O Si O O Si O O Si Si O O Si Si O Si Si O O O Hf O Hf O Hf Hf Hf Hf Hf O O O O O Hf O O O O O O O Hf O Hf O Hf O Hf O O Hf O Hf O Hf O O O Hf O O O O Hf O O O O O Hf O Hf Hf O O O Hf O Hf O O O O Hf O Hf O O O O Mg O O Mg O O O O Al O O Mg O Mg Al Al O Al", "tags": "011101100111100111110100110110010101000001100110000011000111101100001101111222121222221211121211222122211122121111222122121211211211111122222121111111111111111111", "positions_angstrom": [[8.967, 6.445, 8.177], [7.635, 9.18, 12.416], [0.525, 3.294, 13.691], [5.004, 6.702, 9.777], [9.405, 0.626, 8.063], [8.805, 6.148, 12.7], [9.169, 4.924, 10.296], [9.169, 3.607, 6.308], [5.308, 5.463, 5.349], [7.706, 3.637, 12.115], [7.056, 8.45, 15.1], [5.42, 5.624, 15.714], [3.393, 6.114, 11.796], [7.286, 8.563, 7.941], [1.901, 3.538, 7.59], [1.361, 9.534, 14.266], [7.434, 0.376, 9.585], [2.072, 4.321, 8.967], [9.018, 0.005, 9.463], [2.634, 9.577, 9.631], [4.008, 9.13, 7.43], [3.669, 4.657, 9.058], [6.119, 5.39, 7.782], [0.86, 5.498, 8.85], [1.856, 8.275, 15.133], [5.632, 0.295, 14.052], [3.455, 10.267, 8.425], [10.254, 4.047, 12.446], [2.733, 0.97, 15.618], [6.698, 5.622, 6.23], [3.082, 10.198, 5.268], [9.916, 0.307, 10.736], [2.336, 0.606, 7.601], [6.66, 8.459, 11.326], [7.866, 4.524, 5.883], [0.246, 10.09, 15.377], [9.377, 0.523, 6.436], [7.292, 7.122, 5.874], [1.704, 3.716, 5.987], [3.676, 7.601, 5.134], [1.979, 0.696, 6.006], [2.406, 0.282, 14.179], [5.799, 7.289, 12.105], [3.804, 6.419, 7.314], [4.608, 0.813, 8.948], [6.122, 3.252, 11.901], [5.644, 9.634, 10.784], [8.884, 2.026, 5.984], [8.414, 7.812, 8.851], [9.402, 3.874, 7.893], [4.685, 5.792, 8.505], [0.396, 0.261, 5.859], [1.746, 3.785, 10.438], [5.435, 2.867, 13.31], [2.661, 4.949, 5.424], [9.754, 5.168, 8.798], [0.123, 4.007, 5.626], [0.573, 9.21, 12.85], [5.441, 1.803, 14.534], [5.511, 4.657, 11.381], [7.604, 7.661, 10.261], [7.172, 8.71, 6.307], [8.865, 4.744, 11.876], [5.92, 1.973, 10.916], [8.358, 9.813, 5.938], [4.127, 9.036, 5.813], [3.829, 6.07, 5.731], [2.122, 2.226, 5.43], [4.918, 6.163, 11.314], [5.858, 0.585, 10.034], [5.762, 9.239, 5.641], [9.564, 8.9, 9.203], [1.108, 6.226, 13.544], [7.321, 3.407, 17.032], [2.826, 10.282, 16.739], [3.761, 9.69, 21.1], [0.26, 5.808, 22.58], [2.008, 1.853, 22.203], [1.993, 0.679, 18.468], [7.257, 4.446, 21.11], [5.427, 6.052, 18.589], [2.01, 7.105, 22.208], [8.999, 5.856, 20.628], [7.261, 8.253, 22.634], [8.997, 0.605, 20.617], [0.259, 8.251, 22.63], [3.731, 9.98, 19.036], [0.259, 4.442, 21.105], [7.304, 9.961, 18.986], [5.564, 9.774, 17.098], [7.174, 1.906, 18.321], [5.512, 8.575, 20.819], [2.289, 4.307, 17.054], [2.008, 5.855, 20.624], [0.379, 10.004, 18.869], [10.436, 8.134, 16.294], [7.257, 3.0, 22.632], [7.259, 9.691, 21.1], [9.006, 3.329, 20.816], [8.941, 6.042, 18.472], [9.008, 8.575, 20.816], [0.258, 9.69, 21.101], [7.254, 0.558, 22.574], [0.307, 4.685, 18.921], [7.21, 8.555, 17.135], [0.308, 1.984, 18.683], [9.005, 1.855, 22.202], [5.507, 3.329, 20.818], [0.307, 3.376, 17.221], [5.51, 5.857, 20.626], [0.34, 3.992, 15.168], [1.103, 6.373, 16.503], [2.042, 5.374, 15.019], [-0.003, 1.787, 13.816], [3.76, 0.556, 22.573], [2.011, 3.326, 20.813], [0.259, 2.999, 22.625], [9.094, 0.618, 18.436], [5.506, 0.606, 20.614], [3.76, 8.25, 22.63], [7.104, 4.674, 18.834], [2.009, 8.576, 20.816], [3.831, 4.671, 19.059], [5.511, 7.104, 22.213], [4.004, 1.95, 15.374], [1.623, 5.347, 11.724], [5.507, 1.851, 22.203], [7.135, 7.223, 18.744], [3.558, 7.132, 18.338], [0.251, 0.558, 22.573], [5.513, 0.625, 18.54], [8.688, 7.046, 16.728], [1.805, 6.113, 18.451], [0.126, 7.273, 18.536], [5.253, 4.433, 16.97], [0.579, 7.079, 11.262], [7.256, 5.809, 22.59], [9.008, 7.106, 22.212], [3.756, 2.998, 22.632], [3.759, 4.442, 21.107], [2.006, 0.603, 20.62], [1.62, 1.816, 16.483], [3.759, 5.808, 22.582], [5.54, 6.955, 16.689], [9.473, 10.574, 12.552], [8.948, 9.643, 17.053], [3.923, 1.978, 18.249], [8.005, 6.74, 14.565], [9.701, 7.727, 14.519], [2.038, 3.848, 13.388], [6.534, 2.3, 15.616], [6.852, 5.244, 15.149], [3.781, 3.6, 17.666], [8.4, 0.374, 14.167], [4.026, 5.626, 14.945], [1.021, 8.985, 10.468], [9.251, 1.905, 16.632], [3.897, 8.738, 17.248], [7.05, 9.796, 14.005], [10.355, 7.337, 12.908], [9.037, 4.431, 17.156], [9.633, 0.964, 15.181]]}, "run_times": ["melt and quench of 2 cells with the learned potential PET-MAD, 64 runs (162 atoms): 2,383 to 5,736 s each on 4 vCPUs (AMD EPYC, Intel Xeon).", "r²SCAN relaxation, 128 runs (162 atoms): 90 to 1,083 s each on 16 vCPUs (AMD EPYC, Intel Xeon).", "HSE06 single point, 4 runs (162 atoms): 473 to 665 s each on 16 vCPUs (AMD EPYC, Intel Xeon)."]}